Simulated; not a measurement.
{"formula": "KHfS3", "space_group": "C2/c", "property": "Bader charges", "method": {"name": "r²SCAN+rVV10, with Bader's analysis of the density", "program": "our DFT code", "known_error": "In our tests on over 100 crystals, our DFT code's and VASP's mean charges of an element differed by 0.01 e in the median, and by about 0.3 e at most, in perchlorates, where our DFT code's match a calculation with all the electrons."}, "notes": ["Sites are numbered by element in the order of the structure's list, and are given only where an element's atoms differ by 0.05 e or more.", "A Bader charge is not an oxidation state: in a salt it's usually smaller, and in an alloy it also counts how the atoms share the space.", "Our own script averages the atoms' charges, and gives any maximum of the density on a bond between two like atoms of a non-metal or metalloid to those atoms.", "The values leave out spin–orbit coupling.", "The remaining notes are on the crystal's structure and ground state.", "The gap in r²SCAN+rVV10 is typically 20 to 30% too narrow, by our tests."], "structure": {"cell": {"a": 11.9, "b": 13.625, "c": 6.376, "beta": 91.52}, "sites": [["K", "8f", 0.1643, 0.0919, 0.3717], ["Hf", "4e", 0, 0.4241, 0.25], ["Hf", "4e", 0, 0.697, 0.25], ["S", "8f", 0.076, 0.1312, 0.8411], ["S", "8f", 0.1215, 0.3106, 0.4358], ["S", "8f", 0.1235, 0.4297, 0.9286]], "relaxed_in": "r²SCAN+rVV10", "starting_structure": "a calculated one from the Alexandria database"}, "values": {"mean_charges_e": {"K": 0.83, "Hf": 2.23, "S": -1.02}, "charges_of_unlike_sites_e": {"S1": -0.68, "S2": -1.15, "S3": -1.23}, "mean_basin_volumes_Å3": {"K": 21.4, "Hf": 12.5, "S": 31.4}}, "ground_state": {"method": "r²SCAN+rVV10", "program": "our DFT code", "energy_above_hull_meV_per_atom": 33, "magnetic_order": "none"}, "run_times": {"this_property": ["Our DFT code, r²SCAN+rVV10 single point with Bader charges (20 atoms, 80 k-points): 20 s on 16 vCPUs (Intel Xeon)."]}}